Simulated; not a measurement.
{"formula": "La2Co2Rh3B4", "space_group": "Fmmm", "property": "magnetic moments under pressure", "method": {"name": "r²SCAN, from cells of slightly less and more volume with the shape and atoms relaxed, at 0 K", "program": "dft", "known_error": "In our tests of r²SCAN on three strongly magnetic metals, the net moment's fall with pressure was within 12% of the measured one in two of them, but three times too small in YFe₂, and in 29 crystals whose d ln m/d ln V was 1 or more, another meta-GGA found no magnetic order in half, and typically differed by a factor of two in the rest."}, "notes": ["The remaining notes are on the crystal's structure and ground state.", "r²SCAN puts the magnetic metals Cr, Fe and Co too low in energy beside many of their compounds, so one that has been made can seem unstable, most of all where that element is among its competing phases."], "caution": "The crystal's structure or ground state is in some doubt; see the notes after the results.", "structure": {"cell": {"a": 5.371, "b": 9.936, "c": 10.948}, "sites": [["La", "8i", 0, 0, 0.3537], ["Co", "8f", 0.25, 0.25, 0.25], ["Rh", "4a", 0, 0, 0], ["Rh", "8e", 0.25, 0.25, 0], ["B", "16m", 0, 0.1658, 0.1374]], "relaxed_in": "r²SCAN", "starting_structure": "a calculated one, made by putting other elements into a structure from the Materials Project or the Crystallography Open Database and relaxing it with the learned potential PET-OMat"}, "values": {"log_moment_slope_with_log_volume": 4.16, "hydrostatic_bulk_modulus_GPa": 184}, "ground_state": {"method": "r²SCAN", "program": "dft", "energy_above_hull_meV_per_atom": 11, "magnetic_order": "antiferromagnetic", "kind_of_order_is_decided_in_this_method": false}, "notes_on_the_results": {"notes": ["With 2% less and more volume (steps of 0.02 in ln V), and the shape and atoms relaxed, in the same magnetic order, the pressure changes by +3.84 and −3.52 GPa, which is a bulk modulus of 184 GPa. Each 1% of volume changes a by 0.32%, b by 0.38% and c by 0.31%.", "The integral of the spin density's size, which is 0.06 μB per atom, changes by −8.23% when squeezed and by +8.42% when stretched, so d ln m/d ln V is 4.16.", "The remaining notes are on the crystal's structure and ground state.", "The magnetic order is undecided, since the lowest states are too close to rank with confidence. DFT often gives a metal weak moments that the real one lacks, so this one's may not be real."]}, "run_times": {"this_property": ["r²SCAN relaxation in a fixed cell, 6 runs (22 atoms, 405 k-points, spin-polarised): from 53 s (1 step) to 2.0 min (3 steps) on 16 vCPUs (AMD EPYC), summing to 9.0 min."]}}